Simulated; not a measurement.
{"material": "amorphous Ge₀.₉Ta₀.₁O₁.₇₆N₀.₂ on GaN", "family": "amorphous insulators on GaN and silicon carbide", "design": {"channel": "GaN", "host": "Ge", "guest": "Ta", "share": 0.1, "nitrogen": 0.1}, "what": "one cell of amorphous Ge₀.₉Ta₀.₁O₁.₇₆N₀.₂", "formula": "Ta4Ge35N8O68", "method": "Quenched from the melt with the learned potential PET-MAD, which also gave the vibrations, and relaxed with its cell in r²SCAN (our DFT code). The gap with vibrations is from one snapshot, so its difference from the gap at rest is noisy. A gap is at Γ. It passes over one filled level for every 20 anions, and up to as many empty ones that are spread over fewer than ten atoms. The optical permittivity is from r²SCAN in VASP.", "check_against_measurements": {"summary": "Barriers for holes were compared with 18 photoemission values from three groups, mostly of simple oxides on GaN. A change of insulator within one group's values was 0.63 eV off, against 1.03 eV for predicting no change, but among the metal oxides alone it was hardly better than predicting no change. Barriers for electrons failed the same check (1.6 eV off, no better than no change), and oxynitrides, the interface's own dipole and the other properties are unchecked.", "properties": {"barrier for holes": {"bar": "missed, with an error in a change of 0.63 eV, where 0.5 was allowed and predicting no change gives 1.03", "least_change_taken_as_resolved": "0.65 eV"}}, "failed": {"barrier for electrons": "an error in a change of 1.63 eV, against a bar of 0.50 and 1.60 for predicting no change"}}, "caveats": ["By our own rule, a cell is partly crystallised if its cations' strongest Bragg peak is over half a perfect crystal's. Glassy ones have 0.15 to 0.4 of it, and some lie between.", "The hybrid's gaps of these glasses can miss those of real films by about 2 eV either way. Silica's is 9.9 eV against a measured 8.9 (Afanas'ev and Stesmans, 2000), and MgO's barriers on GaN are 2.3 eV for holes and 0.1 for electrons, against a measured 1.2 and 2.8 (Supardan and colleagues, 2019)."], "caution": "Some of these results are doubtful; see the notes after them.", "quench_ps": 14.7, "partly_crystallised": false, "density_g_cm3": 4.18, "optical_permittivity_zz": 2.943, "gap_ev": {"r2scan": 3.049, "hse06": 4.248, "dielectric_dependent_pbe0": 5.946, "dielectric_dependent_pbe0_with_vibrations": 5.726}, "cations": {"Ge": {"anions_around": 4.057, "median_bond_angstrom": 1.76}, "Ta": {"anions_around": 5.25, "median_bond_angstrom": 1.927}}, "largest_force_left_ev_angstrom": 0.069, "structure_from_learned_potential": {"lattice_angstrom": [[12.181, 0.0, 0.0], [0.0, 12.181, 0.0], [0.0, 0.0, 12.181]], "sites_fractional": [["N", 0.759, 0.8065, 0.3863], ["O", 0.8168, 0.8932, 0.0376], ["O", 0.5801, 0.6414, 0.3964], ["O", 0.1394, 0.7748, 0.6941], ["Ge", 0.2071, 0.0212, 0.0951], ["Ge", 0.6482, 0.8515, 0.6937], ["Ge", 0.7889, 0.4036, 0.5501], ["Ge", 0.7845, 0.7559, 0.0473], ["O", 0.3554, 0.7379, 0.1234], ["O", 0.4307, 0.4093, 0.7456], ["O", 0.5567, 0.2456, 0.6782], ["Ge", 0.4305, 0.9178, 0.8339], ["O", 0.3436, 0.6426, 0.3806], ["O", 0.1729, 0.9519, 0.3794], ["Ge", 0.4267, 0.3002, 0.6497], ["Ge", 0.7876, 0.2864, 0.196], ["Ge", 0.4576, 0.5734, 0.4255], ["O", 0.0468, 0.5309, 0.3242], ["O", 0.2846, 0.5827, 0.7369], ["Ge", 0.1257, 0.512, 0.2055], ["O", 0.5505, 0.8756, 0.1607], ["Ge", 0.6306, 0.3664, 0.9957], ["O", 0.1546, 0.7363, 0.2787], ["Ge", 0.4188, 0.5466, 0.7011], ["O", 0.502, 0.3085, 0.9643], ["O", 0.8658, 0.3905, 0.2567], ["Ge", 0.2718, 0.0986, 0.7436], ["O", 0.7652, 0.1366, 0.7023], ["O", 0.46, 0.5801, 0.5712], ["O", 0.1224, 0.3679, 0.1832], ["O", 0.2934, 0.8179, 0.5291], ["O", 0.1487, 0.1645, 0.7819], ["O", 0.4557, 0.8615, 0.9603], ["Ge", 0.2244, 0.5189, 0.8505], ["O", 0.3505, 0.3214, 0.1337], ["O", 0.153, 0.4017, 0.8082], ["N", 0.1548, 0.1549, 0.1462], ["O", 0.3352, 0.1925, 0.6592], ["O", 0.3173, 0.4815, 0.9556], ["Ge", 0.6637, 0.181, 0.6087], ["Ge", 0.4185, 0.8647, 0.1025], ["Ge", 0.1543, 0.2743, 0.8728], ["O", 0.8155, 0.4831, 0.0538], ["Ta", 0.8003, 0.0474, 0.0551], ["N", 0.8744, 0.1887, 0.1194], ["O", 0.2558, 0.5638, 0.2011], ["O", 0.8249, 0.6991, 0.5885], ["N", 0.7335, 0.2714, 0.5122], ["Ge", 0.254, 0.8532, 0.6601], ["O", 0.9772, 0.0457, 0.0227], ["Ge", 0.8596, 0.7361, 0.2994], ["Ge", 0.5093, 0.0863, 0.4273], ["O", 0.2745, 0.275, 0.3371], ["O", 0.757, 0.978, 0.2304], ["O", 0.0424, 0.2659, 0.9627], ["O", 0.4786, 0.2258, 0.4411], ["O", 0.725, 0.3234, 0.8948], ["O", 0.811, 0.6939, 0.1718], ["Ge", 0.8366, 0.9391, 0.3609], ["Ge", 0.0774, 0.7352, 0.8153], ["O", 0.0438, 0.5523, 0.0948], ["Ta", 0.706, 0.6814, 0.4827], ["O", 0.9155, 0.4227, 0.4826], ["Ge", 0.8274, 0.0297, 0.7708], ["O", 0.8417, 0.6081, 0.3701], ["O", 0.7187, 0.2054, 0.292], ["O", 0.65, 0.0737, 0.0827], ["O", 0.3945, 0.01, 0.4684], ["Ge", 0.9169, 0.4816, 0.354], ["O", 0.9348, 0.451, 0.8666], ["N", 0.6389, 0.075, 0.5], ["O", 0.6173, 0.7787, 0.5748], ["Ge", 0.1011, 0.8688, 0.2839], ["Ge", 0.614, 0.9965, 0.2017], ["O", 0.7102, 0.5223, 0.5309], ["O", 0.555, 0.9351, 0.7587], ["Ge", 0.76, 0.1534, 0.4205], ["O", 0.4586, 0.4447, 0.3575], ["N", 0.8731, 0.0611, 0.4276], ["O", 0.3562, 0.8406, 0.3], ["O", 0.8264, 0.3693, 0.6849], ["Ge", 0.231, 0.2761, 0.1996], ["Ge", 0.2956, 0.7014, 0.2556], ["Ta", 0.9298, 0.5436, 0.9926], ["Ge", 0.0454, 0.9802, 0.9096], ["Ge", 0.3881, 0.3302, 0.4065], ["Ge", 0.0187, 0.183, 0.0788], ["O", 0.7012, 0.7379, 0.7791], ["O", 0.2155, 0.991, 0.6681], ["O", 0.6551, 0.7235, 0.9954], ["O", 0.9718, 0.0169, 0.7912], ["Ge", 0.3076, 0.9071, 0.4158], ["O", 0.1783, 0.0198, 0.95], ["N", 0.9542, 0.8525, 0.306], ["Ge", 0.369, 0.3498, 0.9939], ["O", 0.5929, 0.5054, 0.9796], ["N", 0.7924, 0.9033, 0.6999], ["O", 0.3617, 0.373, 0.5425], ["O", 0.7334, 0.5373, 0.8108], ["O", 0.1239, 0.6184, 0.8876], ["Ge", 0.8392, 0.7581, 0.7141], ["O", 0.5239, 0.0631, 0.2864], ["O", 0.0561, 0.8376, 0.9131], ["O", 0.3724, 0.0486, 0.8342], ["O", 0.8768, 0.687, 0.9614], ["Ta", 0.6264, 0.6187, 0.8822], ["O", 0.3538, 0.8227, 0.7586], ["O", 0.7844, 0.0663, 0.9056], ["Ge", 0.8061, 0.4119, 0.8159], ["O", 0.3455, 0.992, 0.1135], ["O", 0.5014, 0.6241, 0.7939], ["O", 0.9504, 0.691, 0.7666], ["O", 0.1225, 0.9204, 0.15], ["O", 0.2845, 0.2529, 0.9293], ["O", 0.6684, 0.327, 0.126]]}, "structure_after_r2scan": {"lattice_angstrom": [[11.964, -0.161, -0.373], [-0.161, 11.994, 0.296], [-0.373, 0.296, 12.385]], "sites_fractional": [["N", 0.79, 0.7887, 0.4097], ["O", 0.7979, 0.8766, 0.0354], ["O", 0.5792, 0.6623, 0.4095], ["O", 0.1061, 0.7793, 0.6933], ["Ge", 0.2168, 0.0329, 0.0978], ["Ge", 0.6338, 0.8624, 0.7023], ["Ge", 0.8178, 0.4129, 0.543], ["Ge", 0.73, 0.7511, 0.068], ["O", 0.3511, 0.7538, 0.1312], ["O", 0.4155, 0.3972, 0.7359], ["O", 0.5725, 0.2769, 0.6501], ["Ge", 0.412, 0.9198, 0.8313], ["O", 0.337, 0.6379, 0.3895], ["O", 0.1704, 0.9479, 0.3743], ["Ge", 0.4287, 0.3006, 0.6353], ["Ge", 0.8016, 0.2811, 0.1922], ["Ge", 0.4612, 0.5791, 0.432], ["O", 0.0897, 0.4712, 0.3153], ["O", 0.2727, 0.5751, 0.7159], ["Ge", 0.1392, 0.5163, 0.1902], ["O", 0.5579, 0.882, 0.1582], ["Ge", 0.6336, 0.3479, 0.9875], ["O", 0.1526, 0.7289, 0.2766], ["Ge", 0.41, 0.5399, 0.695], ["O", 0.5015, 0.2933, 0.9473], ["O", 0.8734, 0.3473, 0.3036], ["Ge", 0.2622, 0.1024, 0.7228], ["O", 0.7674, 0.1552, 0.7109], ["O", 0.4752, 0.5706, 0.5769], ["O", 0.1407, 0.3871, 0.1243], ["O", 0.2808, 0.8142, 0.5377], ["O", 0.1482, 0.1802, 0.7531], ["O", 0.4477, 0.8731, 0.9601], ["Ge", 0.2214, 0.5171, 0.8373], ["O", 0.3674, 0.32, 0.1206], ["O", 0.1326, 0.4037, 0.8089], ["N", 0.1581, 0.1608, 0.1452], ["O", 0.3561, 0.1747, 0.643], ["O", 0.3299, 0.4794, 0.9344], ["Ge", 0.6756, 0.1963, 0.5994], ["Ge", 0.4216, 0.8764, 0.0984], ["Ge", 0.1449, 0.2668, 0.8618], ["O", 0.8628, 0.4167, 0.1031], ["Ta", 0.7986, 0.0357, 0.0574], ["N", 0.8795, 0.1776, 0.1208], ["O", 0.2713, 0.5713, 0.1978], ["O", 0.8196, 0.6969, 0.6296], ["N", 0.7633, 0.2765, 0.5071], ["Ge", 0.2293, 0.8524, 0.6573], ["O", 0.9738, 0.0286, 0.0327], ["Ge", 0.8581, 0.7263, 0.2985], ["Ge", 0.5128, 0.0877, 0.4256], ["O", 0.2718, 0.3, 0.3155], ["O", 0.7623, 0.9659, 0.2344], ["O", 0.029, 0.2409, 0.9408], ["O", 0.4818, 0.229, 0.4159], ["O", 0.7309, 0.3227, 0.8905], ["O", 0.7434, 0.7153, 0.2025], ["Ge", 0.8534, 0.9351, 0.3621], ["Ge", 0.0784, 0.7407, 0.8266], ["O", 0.0411, 0.5854, 0.0977], ["Ta", 0.7063, 0.6926, 0.5063], ["O", 0.9476, 0.4481, 0.4896], ["Ge", 0.8237, 0.0402, 0.7802], ["O", 0.8996, 0.5901, 0.2953], ["O", 0.7258, 0.187, 0.2845], ["O", 0.6537, 0.0784, 0.0857], ["O", 0.3976, 0.0094, 0.4719], ["Ge", 0.9516, 0.4627, 0.3493], ["O", 0.9188, 0.4721, 0.8872], ["N", 0.6466, 0.0854, 0.5025], ["O", 0.6133, 0.7915, 0.5838], ["Ge", 0.1022, 0.8641, 0.2752], ["Ge", 0.6204, 0.0047, 0.2085], ["O", 0.7392, 0.5342, 0.5087], ["O", 0.5313, 0.9388, 0.752], ["Ge", 0.7737, 0.1536, 0.4197], ["O", 0.4746, 0.4568, 0.3606], ["N", 0.8823, 0.0535, 0.436], ["O", 0.358, 0.8414, 0.3144], ["O", 0.8404, 0.3922, 0.6854], ["Ge", 0.2385, 0.2888, 0.1771], ["Ge", 0.2986, 0.7072, 0.2606], ["Ta", 0.9117, 0.5324, 0.0231], ["Ge", 0.0475, 0.9771, 0.9235], ["Ge", 0.3922, 0.3388, 0.3924], ["Ge", 0.0183, 0.1755, 0.0711], ["O", 0.6871, 0.7496, 0.7995], ["O", 0.1999, 0.9945, 0.6493], ["O", 0.6043, 0.7209, 0.9971], ["O", 0.9692, 0.016, 0.8049], ["Ge", 0.3059, 0.9039, 0.4228], ["O", 0.1735, 0.0463, 0.9567], ["N", 0.9528, 0.8507, 0.2895], ["Ge", 0.3736, 0.3442, 0.9801], ["O", 0.6035, 0.4912, 0.9813], ["N", 0.7801, 0.9154, 0.7129], ["O", 0.3576, 0.3687, 0.5239], ["O", 0.713, 0.5398, 0.7986], ["O", 0.1396, 0.6211, 0.8846], ["Ge", 0.8271, 0.7704, 0.7439], ["O", 0.525, 0.048, 0.2931], ["O", 0.0982, 0.8427, 0.9217], ["O", 0.3511, 0.049, 0.8294], ["O", 0.7997, 0.6413, 0.003], ["Ta", 0.6164, 0.6155, 0.886], ["O", 0.3242, 0.8203, 0.7679], ["O", 0.778, 0.0656, 0.9099], ["Ge", 0.7992, 0.4246, 0.8093], ["O", 0.3588, 0.0082, 0.1121], ["O", 0.4874, 0.6154, 0.796], ["O", 0.932, 0.7208, 0.8332], ["O", 0.1384, 0.9194, 0.1471], ["O", 0.2751, 0.2482, 0.9291], ["O", 0.672, 0.3116, 0.1199]]}, "notes_on_the_results": {"known_limit": "Against 12 measured cases on GaN and SiC, ten of this method's conduction edges were within about 0.8 eV, as often high as low. MgO's was about 3 eV too low, and that of an oxide of Al and Ti 1.5 eV too high. So a change in the barrier for electrons between insulators was no better than predicting none. "}, "run_times": ["r²SCAN and HSE06 on the channel's crystal in our DFT code (4 atoms): 11 s on 16 vCPUs (Intel Xeon).", "melt, quench and vibrations of the glass with PET-MAD, 6 runs (115 atoms): 1,172 to 1,412 s each on 4 vCPUs (Intel Xeon).", "r²SCAN relaxation of the glass in our DFT code, 6 runs (115 atoms): 197 to 1,191 s each on 16 vCPUs (AMD EPYC, Intel Xeon).", "levels of the glass in our DFT code, once with HSE06 and twice with dielectric-dependent PBE0, 6 runs (115 atoms): 576 to 759 s each on 16 vCPUs (Intel Xeon).", "melt and quench of the insulator on the channel with PET-MAD, 10 runs (295 atoms): 1,053 to 1,930 s each on 16 vCPUs (AMD EPYC, Intel Xeon).", "r²SCAN relaxation of the stack in our DFT code, 10 runs (385 atoms): 405 to 1,532 s each on 16 vCPUs (AMD EPYC, Intel Xeon)."]}